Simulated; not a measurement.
{"formula": "SrUO4", "space_group": "R-3m", "property": "Seebeck coefficient against doping and temperature", "of": {"carriers": "holes"}, "method": {"name": "Boltzmann equation at a constant relaxation time, on r²SCAN's bands with spin–orbit coupling", "program": "The DFT code and BoltzTraP2 26.3.1", "known_error": "In our only tests with gaps over 1 eV in r²SCAN, on three oxides and TiCoSb, whose gaps reach 2.2 eV, it fell short of all 14 measured coefficients, typically by a third."}, "notes": ["BoltzTraP2 interpolated the bands from 145 k-points that symmetry leaves distinct, and misses further points near the edges by about 1 meV.", "Each mass is that of one parabolic band with as many holes and the same conductivity or Seebeck coefficient.", "The values without an axis are for grains of all orientations side by side.", "While one sign of carrier conducts, the coefficient depends on how the relaxation time changes with energy, and not on its length. The second set of values has scattering in proportion to the density of states, which in doped crystals missed measurements by more, nearly always falling short, and sometimes had the wrong sign.", "Doping only moves the Fermi level in the static crystal's bands, which is crude at 10²¹ per cm³. Phonon drag and polarons are left out, and whether the crystal can be so doped or so heated isn't calculated.", "The remaining notes are on the crystal's structure and ground state.", "Where empty 5f levels set the gap, that in r²SCAN can be far narrower than a hybrid functional's, and we haven't tested it against measurement.", "With spin–orbit coupling a gap in r²SCAN is usually too narrow, so it needn't be nearer the real one than the gap without."], "caution": "Some of these results are doubtful; see the notes after them.", "values": {"net_doping_per_cm3": [1e+18, 1e+19, 1e+20, 1e+21], "seebeck_coefficient_microvolt_per_K": {"300 K": [745, 547, 350, 161], "600 K": [810, 611, 413, 216], "900 K": [845, 647, 448, 251]}, "seebeck_coefficient_with_scattering_by_density_of_states_microvolt_per_K": {"300 K": [693, 495, 300, 130], "600 K": [786, 587, 390, 198], "900 K": [823, 625, 426, 229]}, "seebeck_coefficient_by_axis_microvolt_per_K": {"a": {"300 K": [750, 552, 354, 166], "600 K": [813, 615, 416, 219], "900 K": [847, 649, 451, 253]}, "c": {"300 K": [711, 512, 314, 119], "600 K": [773, 575, 376, 180], "900 K": [819, 621, 423, 228]}}, "conductivity_over_relaxation_time_1e18_per_ohm_m_s": {"300 K": [0.012, 0.12, 1.2, 11], "600 K": [0.0092, 0.092, 0.91, 8.6], "900 K": [0.0073, 0.073, 0.73, 7.0]}, "conductivity_over_relaxation_time_by_axis_1e18_per_ohm_m_s": {"a": {"300 K": [0.016, 0.16, 1.6, 15], "600 K": [0.013, 0.13, 1.2, 12], "900 K": [0.01, 0.1, 1.0, 9.7]}, "c": {"300 K": [0.0044, 0.043, 0.42, 3.4], "600 K": [0.0024, 0.024, 0.24, 2.1], "900 K": [0.0017, 0.017, 0.17, 1.5]}}, "fermi_level_below_the_valence_band_top_eV": {"300 K": [-0.16, -0.1, -0.04, 0.03], "600 K": [-0.38, -0.26, -0.14, -0.02], "900 K": [-0.62, -0.44, -0.26, -0.07]}, "conductivity_mass_in_electron_masses": {"300 K": [2.3, 2.3, 2.4, 2.6], "600 K": [3.1, 3.1, 3.1, 3.3], "900 K": [3.8, 3.8, 3.9, 4.0]}, "seebeck_mass_in_electron_masses": {"300 K": [7.0, 7.0, 7.0, 6.8], "600 K": [5.8, 5.8, 5.8, 5.5], "900 K": [5.1, 5.1, 5.1, 4.9]}, "highest_power_factor_over_relaxation_time_1e10_W_per_m_K2_s": {"300 K": 28, "600 K": 40, "900 K": 44}, "doping_at_that_power_factor_per_cm3": {"300 K": 9e+20, "600 K": 1e+21, "900 K": 1e+21}, "seebeck_coefficient_at_that_power_factor_microvolt_per_K": {"300 K": 170, "600 K": 216, "900 K": 251}, "gap_of_these_bands_eV": 2.14}, "structure": {"cell": {"a": 3.921, "c": 18.556}, "sites": [["Sr", "3a", 0, 0, 0], ["U", "3b", 0, 0, 0.5], ["O", "6c", 0, 0, 0.1402], ["O", "6c", 0, 0, 0.3938]], "relaxed_in": "r²SCAN", "starting_structure": "a calculated one from the Materials Project"}, "ground_state": {"method": "r²SCAN", "program": "dft", "energy_above_hull_meV_per_atom": 0, "magnetic_order": "none"}, "notes_on_the_results": {"notes": ["The bands have a gap of 2.14 eV, against a gap of 2.30 eV without spin–orbit coupling. r²SCAN puts empty f bands too low and filled ones too high, so these results would be unreliable if the narrow f bands of U lay near a band edge, which this calculation doesn't tell.", "Within 0.3 eV of their top, the valence bands have maxima at a point near k = (0.2, 0, 0.81) (6 valleys) and at Γ (one valley, 0.24 eV lower). Here k is in the reciprocal axes of the conventional cell. Valleys with a barrier of under 15 meV between them count as one.", "The highest power factor is sought among the dopings of 10¹⁷ to 10²¹ per cm³ that give the coefficient the carriers' own sign, and leave the Fermi level within 0.5 eV of the gap. At 600 and 900 K it is still rising at one of those limits."]}, "run_times": {"this_property": ["r²SCAN+SOC single point with band energies (6 atoms, 108 k-points, bands at 58 k-points): 19 s on 4 vCPUs (Intel Xeon).", "r²SCAN+SOC single point with band energies (6 atoms, 108 k-points, bands at 127 k-points): 7 s on 16 vCPUs (AMD EPYC).", "BoltzTraP2, band interpolation and Boltzmann transport (6 atoms, 8 bands, 145 irreducible k-points): 7 s on 4 vCPUs (AMD EPYC).", "BoltzTraP2, band interpolation and search for valleys (6 atoms, 8 bands, 145 irreducible k-points): 3 s on 4 vCPUs (AMD EPYC).", "Together these used 3.8 vCPU-minutes."]}}